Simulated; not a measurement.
{"title": "On YF₃(010), SiHCl(CH₃)₂ hands one Cl to one Y atom, and leaves with one of the surface's halogen atoms", "sort": "barrier of a ligand exchange", "process": "A model of a step in thermal atomic layer etching. Materials and reagents are varied systematically, so this pair needn't be a known or workable etch.", "equation": "F* + SiHCl(CH₃)₂ → Cl* + SiHF(CH₃)₂", "notation": "A star marks what is bound to the surface. Each gas is the one written molecule, though some would condense or form dimers, as those of Al and Ga do strongly.", "surface": "YF₃(010). The reacting atom is one of the top Y atoms, chosen for its low coordination. It starts with 8 F as neighbours, of which no F is terminal. Only paths that hand the ligand to that atom were searched.", "series": [{"series": "On fluorides and fluorinated surfaces, SiHCl(CH₃)₂ hands one Cl to a metal atom, and leaves with one of the surface's halogen atoms", "what_changes": "the surface", "here": "YF₃(010)"}, {"series": "On YF₃(010), a reagent hands one Cl to one Y atom, and leaves with one of the surface's halogen atoms", "what_changes": "the reagent", "here": "SiHCl(CH₃)₂"}, {"series": "On YF₃(010), a compound of Si hands one Cl to one Y atom, and leaves with one of the surface's halogen atoms", "what_changes": "the ligands that stay", "here": "SiHCl(CH₃)₂"}], "method": {"slab": "The slab was cut from the crystal, at r²SCAN+rVV10's lattice, as a stoichiometric and nonpolar one whose ending the learned potential PET-MAD chose. Both its sides were relaxed in r²SCAN+rVV10 before its lowest atoms were held. For this record DFT relaxed all but the 36 held atoms of the slab's 144 (Y₃₆F₁₀₈), in a periodic cell of 13.02 by 13.46 Å at 71° (1.66 nm²) that is 27.5 Å high.", "dft": "Plane-wave PAW DFT, with a cutoff of 570 eV (around which the plane waves fade out), the Γ point alone, Gaussian smearing of 0.02 eV and a dipole correction. Each gas is one molecule in a box, at the same cutoff. Structures were converged on r²SCAN+rVV10's own forces, to 0.03 eV/Å unless a doubt says otherwise, by our optimiser, in which a learned potential only chooses the next point. Each energy is then a single point with a search for lower electronic states, magnetic ones included. The values in HSE06-D3(BJ), rev-vdW-DF2, RPBE and ωB97M-V are such single points on r²SCAN+rVV10's structures, and not those methods' own minima or saddles. RPBE has no dispersion term, so can put a state that dispersion binds, as it does a large adsorbed molecule, far too high. The values on a finer k-mesh are single points on the same structures.", "search": "Paths were searched with the potential PET-MAD (PET-MAD-S 1.6, learned from r²SCAN without spin), with D3(BJ) added. From 16 choices of reacting atoms it relaxed 213 poses with the bonds half made, tried to climb from 32 of them to saddles, and drove the bonds from 20 other starts, and found 43 paths, repeats included. The choices were of these sorts: Si goes to a bridging F of the same Y atom; Si goes to a bridging F that isn't bonded to that Y atom. 7 of the lowest paths were then tried in DFT. Each saddle has a negative curvature in DFT, and was followed down on both sides. A lower path, or another reaction altogether, may exist. Any barrier between the gas and the path's start wasn't searched for in DFT. Where a path's products lie above its saddle, it was ranked mostly by their energy in the potential. The chosen path began with the reagent's centre already on the anion, so DFT also sought the way there, by drawing that bond apart. The given path starts with the steps that it found. The potential also searched for deeper bound states, from about 30 starts in which the ligand had already passed. In r²SCAN+rVV10, none had a rise to the products over 0.1 eV above the path's largest.", "zero_point_terms": "They are harmonic, from the vibrations of 14 atoms at and around the reacting bonds, with all the others held.", "warnings": "The optimiser's points go through the program's interface for dynamics, which can warn of a trajectory's energy whenever the search jumps to an unrelated structure. A real change of electronic state at a given structure shows against its single point, and is then listed as a doubt."}, "known_errors": ["This sort missed our check against the temperatures at which chlorosilanes begin to exchange Cl for F on fluoride powders, which tests only an order. Over 14 cases, the path's highest point over the free reagent in r²SCAN+rVV10 put 16 of 22 like pairs (73%) in the measured order, where the mark was 75% and chance gives 50%. No other reagent or sort of surface was tested. Si(CH₃)₄, which doesn't react, lay above SiCl₄ on 5 of the 5 fluorides that have both values, where the mark was 5 of 6. No single step's measured barrier was found.", "A search with twice the effort and another seed led DFT to a highest saddle or a product over 0.1 eV lower in 8 of 28 repeated cases (by up to 1.19 eV), and to another sort of outcome in 3. On bare oxides alone, it found a lower one in 4 of 7. A finer k-mesh changed 14 cases' energies by 0.003 eV on average (0.4% of their mean size), and by at most 0.01.", "Molecules and crystals passed our check of the changes between like cases, against measured or tabulated enthalpies, which include the vibrations that these energies lack. r²SCAN+rVV10's mean errors, with their shares of the enthalpies' mean size, were 0.17 eV (5%) for 19 sublimations of halides, 0.10 eV (9%) for 13 gaseous dimers and adducts, 0.31 eV (33%) for 9 gas reactions that each exchange two to four F for Cl (half of it from InF₃ alone) and 0.33 eV (35%) for 4 reactions that form gaseous acetylacetonates. In the first two groups its values mostly lie above the enthalpies. On r²SCAN+rVV10's structures the four shares were 4, 8, 50 and 52% in HSE06-D3(BJ); 11, 10, 39 and 46% in rev-vdW-DF2; 43, 42, 41 and 53% in RPBE; 4, 5, 35 and 24% in ωB97M-V.", "Energies are electronic ones, extrapolated to no smearing, with no zero-point, thermal or entropy terms and no spin–orbit coupling. They hold for this slab and coverage, and the slab's size wasn't varied for this case."], "reacting_bonds": {"site_and_mechanism": "Si goes to a bridging F of the same Y atom", "bonds_to_form": ["Cl147–Y27", "Si145–F124"], "bonds_to_break": ["Si145–Cl147"], "bonds_free_to_break_or_stay": ["F124–Y27"]}, "outcome": "Two saddles were found on the path. The step's largest rise is from the path's end to the products apart.", "values": [{"quantity": "barrier", "definition": "The energy of saddle 1 less that of the adsorbed complex. It's the path's largest rise from a minimum to a later saddle. The path itself starts 0.09 eV above the latter, and no barrier between those two was calculated. Each method takes its own largest such value, among the sound states that it calculated, so in RPBE it's from the adsorbed complex to saddle 2.", "eV": {"r²SCAN+rVV10": 0.75, "HSE06-D3(BJ)": 0.77, "rev-vdW-DF2": 0.77, "RPBE": 1.04, "ωB97M-V": 0.77, "r²SCAN+rVV10 on a finer k-mesh": 0.75}, "agreement": "The slab's 4 methods with dispersion span 0.02 eV, or 3% of r²SCAN+rVV10's value.", "zero_point_term_to_add_eV": {"r²SCAN+rVV10": 0.0}}, {"quantity": "saddle's energy from the gas", "definition": "The energy of saddle 1 less that of the reactants apart. It's negative where the saddle lies below the gas's level. Each method takes its own largest such value, among the sound states that it calculated, so in rev-vdW-DF2 and RPBE it's from the reactants apart to saddle 2.", "eV": {"r²SCAN+rVV10": 0.13, "HSE06-D3(BJ)": 0.12, "rev-vdW-DF2": 0.29, "RPBE": 1.36, "ωB97M-V": 0.14, "r²SCAN+rVV10 on a finer k-mesh": 0.13}, "agreement": "The slab's 4 methods with dispersion agree on the sign, and span 0.17 eV, or 131% of r²SCAN+rVV10's value. RPBE, without dispersion, has the same sign as r²SCAN+rVV10.", "zero_point_term_to_add_eV": {"r²SCAN+rVV10": 0.03}}, {"quantity": "reverse barrier", "definition": "The energy of saddle 1 less that of the path's end. It's the largest such rise on the way back from the path's end. Each method takes its own largest such value, among the sound states that it calculated, so in rev-vdW-DF2 and RPBE it's from the path's end to saddle 2.", "eV": {"r²SCAN+rVV10": 1.18, "HSE06-D3(BJ)": 1.15, "rev-vdW-DF2": 1.09, "RPBE": 1.16, "ωB97M-V": 1.23, "r²SCAN+rVV10 on a finer k-mesh": 1.18}, "agreement": "The slab's 4 methods with dispersion span 0.14 eV, or 12% of r²SCAN+rVV10's value.", "zero_point_term_to_add_eV": {"r²SCAN+rVV10": -0.01}}, {"quantity": "largest rise", "definition": "Each method's own largest rise from one state to a later one, between the reactants and the products, among the states that it calculated. In r²SCAN+rVV10 it's from the path's end to the products apart.", "eV": {"r²SCAN+rVV10": 0.78, "HSE06-D3(BJ)": 0.77, "rev-vdW-DF2": 0.77, "RPBE": 1.36, "ωB97M-V": 0.8, "r²SCAN+rVV10 on a finer k-mesh": 0.78}, "agreement": "The slab's 4 methods with dispersion span 0.03 eV, or 4% of r²SCAN+rVV10's value.", "zero_point_term_to_add_eV": {"r²SCAN+rVV10": -0.04}}, {"quantity": "adsorption energy", "definition": "The energy of the adsorbed complex less that of the reactants apart. It's negative where the gas binds, before it reacts. Only places near the reacting sites were searched.", "eV": {"r²SCAN+rVV10": -0.62, "HSE06-D3(BJ)": -0.65, "rev-vdW-DF2": -0.48, "RPBE": 0.32, "ωB97M-V": -0.63, "r²SCAN+rVV10 on a finer k-mesh": -0.62}, "agreement": "The slab's 4 methods with dispersion agree on the sign, and span 0.17 eV, or 27% of r²SCAN+rVV10's value. RPBE, without dispersion, has the opposite sign to r²SCAN+rVV10.", "zero_point_term_to_add_eV": {"r²SCAN+rVV10": 0.03}}, {"quantity": "reaction energy", "definition": "The energy of the products apart less that of the reactants apart. It's negative where the step releases energy. The surface after was relaxed from this path's end, and may not be in its lowest form.", "eV": {"r²SCAN+rVV10": -0.27, "HSE06-D3(BJ)": -0.3, "rev-vdW-DF2": -0.2, "RPBE": -0.02, "ωB97M-V": -0.3, "r²SCAN+rVV10 on a finer k-mesh": -0.27}, "agreement": "The slab's 4 methods with dispersion agree on the sign, and span 0.10 eV, or 37% of r²SCAN+rVV10's value.", "zero_point_term_to_add_eV": {"r²SCAN+rVV10": 0.0}}, {"quantity": "reaction energy before anything leaves", "definition": "The energy of the path's end less that of the reactants apart.", "eV": {"r²SCAN+rVV10": -1.05, "HSE06-D3(BJ)": -1.03, "rev-vdW-DF2": -0.8, "RPBE": 0.19, "ωB97M-V": -1.09, "r²SCAN+rVV10 on a finer k-mesh": -1.05}, "agreement": "The slab's 4 methods with dispersion agree on the sign, and span 0.29 eV, or 28% of r²SCAN+rVV10's value. RPBE, without dispersion, has the opposite sign to r²SCAN+rVV10.", "zero_point_term_to_add_eV": {"r²SCAN+rVV10": 0.04}}, {"quantity": "desorption energy of what leaves", "definition": "The energy of the products apart less that of the path's end. It includes the surface's relaxation afterwards, and no barrier to it was searched for.", "eV": {"r²SCAN+rVV10": 0.78, "HSE06-D3(BJ)": 0.74, "rev-vdW-DF2": 0.6, "RPBE": -0.22, "ωB97M-V": 0.8, "r²SCAN+rVV10 on a finer k-mesh": 0.78}, "agreement": "The slab's 4 methods with dispersion agree on the sign, and span 0.20 eV, or 26% of r²SCAN+rVV10's value. RPBE, without dispersion, has the opposite sign to r²SCAN+rVV10.", "zero_point_term_to_add_eV": {"r²SCAN+rVV10": -0.04}}], "rate_constants": {"about": "log₁₀ of rates in s⁻¹ over one saddle at one site, by harmonic transition-state theory. Each takes its method's energies, and r²SCAN+rVV10's quantum vibrations of the atoms that the zero-point terms cover, with those under 50 cm⁻¹ raised to that. The spread is that of the methods with dispersion. It isn't the whole error, since tunnelling, other paths, anharmonic motion and the other atoms' entropy are left out. None is given where a barrier is too low for the theory, or from a molecule that the method binds by under 3kT. They haven't been checked against measurements, and aren't rates of growth or etching.", "tables": [{"of": "From the gas over saddle 1. It's for a free site and an ideal gas at 1 Torr, and holds while adsorbed molecules mostly desorb again. None is given where they would mostly fill the site. In RPBE another of the path's rises is larger, so there the step can be slower than this.", "rates": [{"celsius": 150, "log10_per_second": {"r²SCAN+rVV10": -2.2, "HSE06-D3(BJ)": -2.1, "rev-vdW-DF2": -4.0, "RPBE": -15.8, "ωB97M-V": -2.3}, "spread_in_decades": 1.9}, {"celsius": 250, "log10_per_second": {"r²SCAN+rVV10": -1.7, "HSE06-D3(BJ)": -1.6, "rev-vdW-DF2": -3.2, "RPBE": -12.7, "ωB97M-V": -1.8}, "spread_in_decades": 1.6}, {"celsius": 350, "log10_per_second": {"r²SCAN+rVV10": -1.4, "HSE06-D3(BJ)": -1.3, "rev-vdW-DF2": -2.6, "RPBE": -10.6, "ωB97M-V": -1.5}, "spread_in_decades": 1.3}]}, {"of": "From the adsorbed complex over saddle 1. The molecule can desorb instead, so this doesn't rank gases by how readily they react.", "rates": [{"celsius": 150, "log10_per_second": {"r²SCAN+rVV10": 3.2, "HSE06-D3(BJ)": 2.9, "rev-vdW-DF2": 3.0, "RPBE": null, "ωB97M-V": 2.9}, "spread_in_decades": 0.3}, {"celsius": 250, "log10_per_second": {"r²SCAN+rVV10": 4.9, "HSE06-D3(BJ)": 4.7, "rev-vdW-DF2": 4.7, "RPBE": null, "ωB97M-V": 4.6}, "spread_in_decades": 0.3}, {"celsius": 350, "log10_per_second": {"r²SCAN+rVV10": 6.0, "HSE06-D3(BJ)": 5.8, "rev-vdW-DF2": 5.9, "RPBE": null, "ωB97M-V": 5.8}, "spread_in_decades": 0.2}]}, {"of": "Backwards from the path's end over saddle 1. The molecule can desorb instead, so this doesn't rank gases by how readily they react.", "rates": [{"celsius": 150, "log10_per_second": {"r²SCAN+rVV10": -1.9, "HSE06-D3(BJ)": -1.6, "rev-vdW-DF2": -0.7, "RPBE": null, "ωB97M-V": -2.5}, "spread_in_decades": 1.8}, {"celsius": 250, "log10_per_second": {"r²SCAN+rVV10": 0.8, "HSE06-D3(BJ)": 1.0, "rev-vdW-DF2": 1.7, "RPBE": null, "ωB97M-V": 0.3}, "spread_in_decades": 1.4}, {"celsius": 350, "log10_per_second": {"r²SCAN+rVV10": 2.6, "HSE06-D3(BJ)": 2.8, "rev-vdW-DF2": 3.4, "RPBE": null, "ωB97M-V": 2.1}, "spread_in_decades": 1.3}]}]}, "states": {"about": "All of these are r²SCAN+rVV10's, unless a key names another method. An atom's number is its place in the cell, and a bonded neighbour is any atom within about 1.3 times the sum of the covalent radii, which at a saddle can be a mere contact. Energies count from the surface before the step, with any arriving gas far away. An imaginary wavenumber is from DFT's curvature along a direction that the optimiser's model gave, so its size is a lower limit. A slab's gap and edges are those of the whole thin slab at its k-points, surface states and underside included, so they aren't the material's own. Where a molecule has no bound empty level, its LUMO is a state of its box. The dipole is the whole cell's, and is positive where its positive end is on top.", "in_order": [{"state": "the surface before the step", "is": "a minimum", "lengths_Å": {"F124–Y27": 2.22}, "bonded_neighbours_Å": {"Y27": "8 F at 2.22 to 2.46", "F124": "Y27 2.22, Y11 2.22"}, "bader_charges_e": {"Y27": 2.42, "F124": -0.8}, "gap_eV": {"r²SCAN+rVV10": 7.86, "HSE06-D3(BJ)": 9.2}, "band_edges_from_the_vacuum_eV": {"r²SCAN+rVV10": {"highest_filled": -9.49, "lowest_empty": -1.62}, "HSE06-D3(BJ)": {"highest_filled": -10.59, "lowest_empty": -1.39}}, "dipole_e_Å": 0.0}, {"state": "the arriving gas", "is": "a molecule of SiC₂H₇Cl", "lengths_Å": {"Si145–Cl147": 2.07}, "bonded_neighbours_Å": {"Si145": "H146 1.48, C148 1.86, C152 1.86, Cl147 2.07", "Cl147": "Si145 2.07"}, "bader_charges_e": {"Si145": 2.92, "Cl147": -0.8}, "homo_lumo_gap_eV": {"r²SCAN+rVV10": 7.35, "HSE06-D3(BJ)": 7.63}}, {"state": "the adsorbed complex", "is": "a minimum off the path, the lowest that was found with the gas whole, which may lie at another site", "energy_eV": -0.62, "lengths_Å": {"Si145–Cl147": 2.09, "H146–Y8": 2.45, "Cl147–Y27": 3.16}, "bonded_neighbours_Å": {"Y8": "8 F at 2.23 to 2.46, H146 2.45", "Y27": "8 F at 2.23 to 2.47, Cl147 3.16", "Si145": "H146 1.49, C148 1.85, C152 1.85, Cl147 2.09", "H146": "Si145 1.49, Y8 2.45", "Cl147": "Si145 2.09, Y27 3.16"}, "bader_charges_e": {"Y8": 2.41, "Y27": 2.42, "Si145": 2.92, "H146": -0.7, "Cl147": -0.77, "sum over the atoms from the gas": 0.07}, "gap_eV": {"r²SCAN+rVV10": 6.57, "HSE06-D3(BJ)": 7.4}, "dipole_e_Å": 0.45, "other_bonds_since_the_reactants": "Y8–H146 formed"}, {"state": "the path's start", "is": "a minimum", "energy_eV": -0.53, "lengths_Å": {"Cl147–Y27": 3.04, "Si145–F124": 3.05, "Si145–Cl147": 2.11, "F124–Y27": 2.26}}, {"state": "saddle 1", "is": "a saddle", "energy_eV": 0.13, "lengths_Å": {"Cl147–Y27": 2.87, "Si145–F124": 1.92, "Si145–Cl147": 2.27, "F124–Y27": 2.4}, "angles_deg": {"Si145–Cl147–Y27": 90, "F124–Y27–Cl147": 58, "Cl147–Si145–F124": 76, "Y27–F124–Si145": 115}, "imaginary_wavenumber_per_cm": 73, "bonded_neighbours_Å": {"Y27": "8 F at 2.27 to 2.46, Cl147 2.87", "F124": "Si145 1.92, Y11 2.29, Y27 2.40", "Si145": "H146 1.54, C148 1.85, C152 1.87, F124 1.92, Cl147 2.27", "Cl147": "Si145 2.27, Y27 2.87"}, "bader_charges_e": {"Y27": 2.41, "F124": -0.87, "Si145": 2.94, "Cl147": -0.75}, "gap_eV": {"r²SCAN+rVV10": 5.81, "HSE06-D3(BJ)": 6.64}, "dipole_e_Å": 0.12, "other_bonds_since_the_reactants": "Y11–H146 formed"}, {"state": "intermediate 1", "is": "a minimum", "energy_eV": 0.08, "lengths_Å": {"Cl147–Y27": 2.81, "Si145–F124": 1.78, "Si145–Cl147": 2.43, "F124–Y27": 2.45}, "other_bonds_since_the_reactants": "Y11–H146 formed"}, {"state": "saddle 2", "is": "a saddle", "energy_eV": 0.09, "lengths_Å": {"Cl147–Y27": 2.71, "Si145–F124": 1.74, "Si145–Cl147": 2.71, "F124–Y27": 2.52}, "angles_deg": {"Si145–Cl147–Y27": 86, "F124–Y27–Cl147": 61, "Cl147–Si145–F124": 70, "Y27–F124–Si145": 118}, "imaginary_wavenumber_per_cm": 59, "bonded_neighbours_Å": {"Y27": "8 F at 2.26 to 2.54, Cl147 2.71", "F124": "Si145 1.74, Y11 2.32, Y27 2.52", "Si145": "H146 1.52, F124 1.74, C148 1.84, C152 1.85, Cl147 2.71", "Cl147": "Si145 2.71, Y27 2.71"}, "bader_charges_e": {"Y27": 2.4, "F124": -0.89, "Si145": 2.95, "Cl147": -0.72}, "gap_eV": {"r²SCAN+rVV10": 5.39, "HSE06-D3(BJ)": 6.25}, "dipole_e_Å": 0.12}, {"state": "the path's end", "is": "a minimum", "energy_eV": -1.05, "lengths_Å": {"Cl147–Y27": 2.73, "Si145–F124": 1.65, "Si145–Cl147": 3.76, "F124–Y27": 4.54}, "bonded_neighbours_Å": {"Y27": "F128 2.23, F102 2.24, F61 2.27, F57 2.27, F101 2.28, F95 2.33, F67 2.48, Cl147 2.73", "F124": "Si145 1.65, Y11 2.36", "Si145": "H146 1.48, F124 1.65, C148 1.85, C152 1.85", "Cl147": "Y27 2.73, Y11 2.86, Y8 3.27"}, "bader_charges_e": {"Y27": 2.4, "F124": -0.88, "Si145": 3.02, "Cl147": -0.76}, "gap_eV": {"r²SCAN+rVV10": 6.67, "HSE06-D3(BJ)": 7.57}, "dipole_e_Å": 0.35, "other_bonds_since_the_reactants": "Y8–Cl147 and Y11–Cl147 formed"}, {"state": "the surface after the step", "is": "a minimum", "lengths_Å": {"Cl147–Y27": 2.73}, "bonded_neighbours_Å": {"Y27": "F128 2.22, F102 2.24, F57 2.27, F61 2.29, F101 2.30, F95 2.33, F67 2.47, Cl147 2.73", "Cl147": "Y27 2.73, Y11 2.75"}, "bader_charges_e": {"Y27": 2.4, "Cl147": -0.75}, "gap_eV": {"r²SCAN+rVV10": 6.55, "HSE06-D3(BJ)": 7.46}, "band_edges_from_the_vacuum_eV": {"r²SCAN+rVV10": {"highest_filled": -8.34, "lowest_empty": -1.79}, "HSE06-D3(BJ)": {"highest_filled": -9.0, "lowest_empty": -1.54}}, "dipole_e_Å": -0.14, "other_bonds_since_the_reactants": "Y11–Cl147 formed"}, {"state": "the leaving gas", "is": "a molecule of SiC₂H₇F", "lengths_Å": {"Si145–F124": 1.61}, "bonded_neighbours_Å": {"F124": "Si145 1.61", "Si145": "H146 1.49, F124 1.61, C152 1.85, C148 1.85"}, "bader_charges_e": {"F124": -0.88, "Si145": 3.03}, "homo_lumo_gap_eV": {"r²SCAN+rVV10": 7.66, "HSE06-D3(BJ)": 8.0}}]}, "structures": {"about": "Positions in Å of the reacting groups and the atoms that hold them, with the vacuum along +z. The minima and saddles are r²SCAN+rVV10's. The slab is periodic in its plane, so two bonded atoms may be printed a cell apart.", "the path's start": "Y8 13.38 8.75 14.11; Y11 9.02 8.77 14.08; Y27 10.51 5.57 14.19; F124 10.25 7.47 15.36; Si145 10.02 6.27 18.15; H146 8.80 6.23 17.31; Cl147 11.53 5.30 17.05; C148 10.58 8.00 18.50; H149 9.82 8.53 19.08; H150 11.51 8.00 19.07; H151 10.74 8.55 17.57; C152 9.79 5.28 19.70; H153 9.02 5.74 20.33; H154 9.48 4.26 19.48; H155 10.71 5.24 20.28", "saddle 1": "Y8 13.37 8.76 14.10; Y11 8.99 8.80 14.10; Y27 10.56 5.49 14.16; F124 10.47 7.58 15.36; Si145 9.76 7.45 17.14; H146 8.63 8.18 16.40; Cl147 11.14 5.65 16.97; C148 10.82 8.74 17.94; H149 10.18 9.52 18.37; H150 11.42 8.31 18.75; H151 11.49 9.22 17.24; C152 8.62 6.56 18.32; H153 7.87 7.26 18.70; H154 8.09 5.76 17.80; H155 9.16 6.10 19.15", "saddle 2": "Y8 13.38 8.76 14.10; Y11 8.96 8.81 14.07; Y27 10.59 5.45 14.24; F124 10.27 7.58 15.54; Si145 9.49 7.50 17.09; H146 8.48 8.50 16.54; Cl147 11.30 5.50 16.85; C148 10.54 8.41 18.30; H149 9.90 8.98 18.97; H150 11.16 7.73 18.88; H151 11.19 9.12 17.78; C152 8.37 6.14 17.67; H153 7.42 6.57 17.96; H154 8.21 5.40 16.89; H155 8.83 5.61 18.51", "the path's end": "Y8 13.27 8.71 14.15; Y11 9.00 8.81 14.18; Y27 10.57 5.48 14.09; F124 8.00 8.51 16.29; Si145 7.55 7.88 17.74; H146 6.24 8.49 18.02; Cl147 10.83 7.47 15.93; C148 8.83 8.46 18.94; H149 8.54 8.22 19.96; H150 9.80 7.98 18.75; H151 8.97 9.54 18.87; C152 7.47 6.03 17.60; H153 6.50 5.70 17.23; H154 8.26 5.65 16.94; H155 7.62 5.57 18.58"}, "run_times": ["search for a molecule's low forms with the learned potential OrbMol-v2, 2 runs (11 atoms): 16 s each on 8 vCPUs (AMD EPYC).", "search for the step's paths with the learned potential PET-MAD and D3(BJ) (155 atoms): 4,469 s on 16 vCPUs (Intel Xeon).", "r²SCAN+rVV10 relaxation, with the learned potential PET-MAD choosing the steps, 9 runs (144 to 155 atoms): 45 to 181 s each on 16 vCPUs (AMD EPYC, Intel Xeon).", "r²SCAN+rVV10 single point, with a search for lower electronic states, 17 runs (144 to 155 atoms): 117 to 805 s each on 16 vCPUs (AMD EPYC, Intel Xeon).", "r²SCAN+rVV10 relaxation of a molecule in the DFT code, with the learned potential PET-MAD choosing the steps, 3 runs (11 atoms): 23 to 47 s each on 8 vCPUs (AMD EPYC).", "r²SCAN+rVV10 single point of a molecule in the DFT code, with a search for lower electronic states, 9 runs (11 atoms): 27 to 77 s each on 8 vCPUs (AMD EPYC).", "r²SCAN+rVV10 search for saddles and their ends in the DFT code, with the learned potential PET-MAD choosing the steps, 2 runs (155 atoms): 1,477 to 2,499 s each on 16 vCPUs (Intel Xeon, Intel Xeon 6975P-C).", "rev-vdW-DF2 single point of a molecule in the DFT code, with a search for lower electronic states, 4 runs (11 atoms): 20 to 28 s each on 8 vCPUs (AMD EPYC).", "RPBE single point of a molecule in the DFT code, with a search for lower electronic states, 4 runs (11 atoms): 12 to 15 s each on 8 vCPUs (AMD EPYC).", "HSE06-D3(BJ) single point of a molecule in the DFT code, with a search for lower electronic states, 4 runs (11 atoms): 25 to 35 s each on 8 vCPUs (AMD EPYC).", "ωB97M-V single point of a molecule in the DFT code, with a search for lower electronic states, 2 runs (11 atoms): 90 to 115 s each on 8 vCPUs (AMD EPYC).", "rev-vdW-DF2 single point, with a search for lower electronic states, 3 runs (144 atoms): 46 to 113 s each on 16 vCPUs (AMD EPYC).", "RPBE single point, with a search for lower electronic states, 3 runs (144 atoms): 39 to 85 s each on 16 vCPUs (AMD EPYC).", "HSE06-D3(BJ) single point, with a search for lower electronic states, 3 runs (144 atoms): 20 to 22 s each on one H200.", "ωB97M-V single point, with a search for lower electronic states, 3 runs (144 atoms): 43 to 69 s each on one H200.", "rev-vdW-DF2 single points on 5 structures in the DFT code, with a search for lower electronic states (155 atoms): 927 s on 16 vCPUs (Intel Xeon).", "RPBE single points on 5 structures in the DFT code, with a search for lower electronic states (155 atoms): 444 s on 16 vCPUs (Intel Xeon 6975P-C).", "HSE06-D3(BJ) single points on 5 structures in the DFT code, with a search for lower electronic states (155 atoms): 6,750 s on 16 vCPUs (Intel Xeon).", "a run of the DFT code that needed more memory, 2 runs (155 atoms): 2,559 to 5,883 s each on 16 vCPUs (AMD EPYC 9755, Intel Xeon 6975P-C).", "ωB97M-V single points on 5 structures in the DFT code, with a search for lower electronic states (155 atoms): 9,908 s on 32 vCPUs (Intel Xeon).", "r²SCAN+rVV10 single points on 5 structures in the DFT code, with a search for lower electronic states (155 atoms): 3,874 s on 32 vCPUs (Intel Xeon).", "r²SCAN+rVV10 force constants by finite differences in the DFT code, 6 runs (144 to 155 atoms): 180 to 2,776 s each on 16 vCPUs (AMD EPYC, AMD EPYC 9755, Intel Xeon).", "r²SCAN+rVV10 force constants by finite differences in the DFT code, 2 runs (11 atoms): 246 to 265 s each on 8 vCPUs (AMD EPYC).", "search for bound states with the learned potential PET-MAD and D3(BJ) (155 atoms): 432 s on 16 vCPUs (AMD EPYC).", "search for low forms with the learned potential PET-MAD and D3(BJ) (144 atoms): 2,013 s on 16 vCPUs (AMD EPYC).", "r²SCAN+rVV10 relaxation of a molecule in the DFT code, with the learned potential OrbMol-v2 choosing the steps, 2 runs (11 atoms): 19 to 21 s each on 16 vCPUs (AMD EPYC).", "a run of the DFT code that needed more memory, 2 runs (11 atoms): 24 to 42 s each on 8 vCPUs (AMD EPYC).", "ωB97M-V single point of a molecule in the DFT code, with a search for lower electronic states (11 atoms): 19 s on one H100.", "ωB97M-V single point of a molecule in the DFT code, with a search for lower electronic states (11 atoms): 17 s on one H200."]}